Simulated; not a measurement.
{"formula": "Sm3SbO3", "space_group": "C2/m", "property": "electric field gradients and quadrupole couplings", "method": {"name": "r²SCAN", "program": "our DFT code", "known_error": "In our tests on 74 crystals, 83 quadrupole couplings of various elements lay typically 10% from the measured ones, and within 25% four times in five, though small ones can be far off."}, "notes": ["The gradients are for atoms at rest. Vzz is the tensor's principal value of largest size. A coupling is the size of eQVzz/h, for the isotope's tabulated quadrupole moment Q (Stone, IAEA, INDC(NDS)-0833, 2021). A site's number counts its element's sites in the structure's order.", "Spin–orbit coupling is left out, which can move the gradients at and beside Sb. In our tests it moved some heavy elements' by next to nothing, and Bi's in Bi₂Se₃ by over half.", "Any hyperfine field from the 4f moments of Sm is left out.", "The remaining notes are on the crystal's structure and ground state.", "Sm is calculated as trivalent, with its 4f electrons held in the core, so their moment and levels are left out. Its PAW file is pslibrary's, regenerated with an added f projector that was set by agreement with VASP.", "Sm's empty 4f level may really lie below the conduction band, and narrow the gap.", "The ground state's values with spin–orbit coupling are our DFT code's without it, plus the changes that VASP finds in r²SCAN, since our DFT code can't add it with our PAW files that hold 4f electrons in the core."], "caution": "Some of these results are doubtful; see the notes after them.", "values": {"sites": {"Sm1": {"Vzz_1e21_V_per_m2": null}, "Sm2": {"Vzz_1e21_V_per_m2": null}, "Sm3": {"Vzz_1e21_V_per_m2": null}, "Sb": {"Vzz_1e21_V_per_m2": 3.72, "asymmetry": 0.55, "Vzz_axis": "at 63° to its shortest bond (to Sm)", "isotope": "121Sb", "quadrupole_coupling_size_MHz": 48.9, "highest_NQR_line_MHz": 13.9}, "O1": {"Vzz_1e21_V_per_m2": 2.53, "asymmetry": 0.19, "isotope": "17O", "quadrupole_coupling_size_MHz": 1.57, "highest_NQR_line_MHz": 0.467}, "O2": {"Vzz_1e21_V_per_m2": -1.38, "asymmetry": 0.89, "isotope": "17O", "quadrupole_coupling_size_MHz": 0.853, "highest_NQR_line_MHz": 0.23}, "O3": {"Vzz_1e21_V_per_m2": 1.39, "asymmetry": 0.26, "isotope": "17O", "quadrupole_coupling_size_MHz": 0.858, "highest_NQR_line_MHz": 0.254}}}, "structure": {"cell": {"a": 13.421, "b": 3.962, "c": 11.985, "beta": 118.65}, "sites": [["Sm", "4i", 0.1196, 0, 0.442], ["Sm", "4i", 0.1287, 0, 0.8987], ["Sm", "4i", 0.3446, 0, 0.7931], ["Sb", "4i", 0.379, 0, 0.3188], ["O", "4i", 0.0638, 0, 0.1991], ["O", "4i", 0.3105, 0, 0.5898], ["O", "4i", 0.3382, 0, 0.9876]], "relaxed_in": "r²SCAN", "starting_structure": "a measured one from the Crystallography Open Database"}, "ground_state": {"method": "r²SCAN", "program": "our DFT code", "energy_above_hull_meV_per_atom": 23, "magnetic_order_without_4f_moments": "none"}, "notes_on_the_results": {"notes": ["In 10²¹ V/m², Vzz comes out as +15.1 (asymmetry 0.61) at Sm1, +19.6 (asymmetry 0.05) at Sm2 and +25.8 (asymmetry 0.54) at Sm3. That isn't given as a value, since the 4f electrons are frozen as a round shell, which leaves out their own gradient.", "By Löwdin's projections, Sb's p orbital along the axis of Vzz holds 1.36 electrons, and the two across it 1.37 each on average. These counts move charge from anions to cations, so they compare only between sites with like neighbours, and to about 0.03 electron. In our tests an imbalance of under 0.2 electron followed the gradient poorly.", "Where the asymmetry is near 1, Vzz's sign and axis say little.", "The remaining notes are on the crystal's structure and ground state.", "At its size, the gap in r²SCAN is typically 20 to 40% too narrow, by our tests, and can be under half the real one."]}, "run_times": {"this_property": ["Our DFT code, r²SCAN single point with electric field gradients (14 atoms, 160 k-points): 9 s on 16 vCPUs (AMD EPYC).", "Our DFT code, r²SCAN single point (14 atoms, 160 k-points): 13 s on 16 vCPUs (AMD EPYC).", "Together these used 5.9 vCPU-minutes."]}}